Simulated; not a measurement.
{"formula": "Sr3Ca2Rh2", "space_group": "C2/m", "property": "orbital make-up of the electronic states", "method": {"name": "r²SCAN, with Löwdin's projections of the states", "program": "our DFT code", "known_error": "In our tests on 61 crystals, our DFT code and VASP agreed within 0.05 eV on a centre and 1 point on a share nine times in ten, but another choice of orbitals often changes a share by 10 to 60% of itself, and typically moves a centre by 0.1 eV, or by 0.3 for an early metal's d and 0.7 for a metal's p."}, "notes": ["Our DFT code projects the states on free atoms' orbitals, made orthogonal by Löwdin's method, and our own script averages over energy, so counts and shares are approximate.", "A shell's centre is the mean energy of the middle 80% of its filled states, over all its element's atoms, and its marks are the means around their 10% and 90% points. Its count includes its share of the bonds, so a formally empty shell has one too.", "Energies are from the Fermi level, and states are counted down to −12 eV. A shell may have gaps between its marks, so its centre is a mean and needn't be a level. Weight in a distant band can pull a mark far out, and the centre too.", "Densities of states are of both spins, and are converged to about 5%, except beside narrow peaks and in dips. Those at the Fermi level are averaged over about 0.1 eV, so beside a steep edge they take in its tail.", "The rest of the states lies in shells that aren't named, such as most elements' outer s, or in no orbital, as between the atoms. Most metals' empty p shells aren't projected on, so their neighbours' counts and shares take in part of that weight.", "The empty d shells of Sr and Ca are projected on for the shares, and not for the counts.", "The d shells of Sr and Ca are wide enough to take in part of the neighbours' states, so their weight at the Fermi level can be too high."], "structure": {"cell": {"a": 13.309, "b": 4.135, "c": 8.768, "beta": 110.53}, "sites": [["Sr", "2a", 0, 0, 0], ["Sr", "4i", 0.1278, 0, 0.4315], ["Ca", "4i", 0.3151, 0, 0.1685], ["Rh", "4i", 0.3184, 0, 0.7919]], "relaxed_in": "r²SCAN", "starting_structure": "a calculated one from the Alexandria database"}, "values": {"filled_shells": {"Rh 4d": {"electrons_per_atom": 9.1, "centre_eV": -1.52, "lower_mark_eV": -1.9, "upper_mark_eV": -1.1}}, "states_at_the_fermi_level_per_eV_per_atom": 0.5, "mean_states_per_eV_per_atom_in_ranges_from_the_fermi_level": {"−1.5 to 0 eV": 1.31, "−0.3 to 0 eV": 0.58, "0 to 0.3 eV": 0.52, "0 to 1.5 eV": 0.74}, "shares_at_the_fermi_level_percent": {"Sr 4d": 40, "Ca 3d": 17, "Rh 4d": 13, "the rest": 30}, "states_at_the_fermi_level_per_eV_per_atom_of_its_element": {"Sr 4d": 0.47, "Ca 3d": 0.29, "Rh 4d": 0.23}}, "ground_state": {"method": "r²SCAN", "program": "our DFT code", "energy_above_hull_meV_per_atom": 52, "magnetic_order": "none"}, "notes_on_the_results": {"notes": ["Within 1.5 eV of the Fermi level the density of states, per eV and atom and averaged over about 0.1 eV, is highest (5.32) at −1.45 eV. It stays above half of that from −1.78 to −1.27 eV, which reaches beyond those 1.5 eV. Within 1.5 eV of the Fermi level it is lowest (0.42) at +0.55 eV."]}, "run_times": {"this_property": ["Our DFT code, r²SCAN single point with density of states, 2 runs (7 atoms, 405 k-points, 2,312-point k-mesh for the density of states): 44 to 45 s each on 16 vCPUs (AMD EPYC).", "Of these, the runs added for the analysis of the shells (methods run: r²SCAN) used 12 vCPU-minutes.", "Of these, the runs added for the analysis of the Fermi level (methods run: r²SCAN) used 12 vCPU-minutes.", "A calculation may also rest on runs that weren't added for it."]}}